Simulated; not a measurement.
{"step": "Al(CH3)I2* → Al(CH3)I* + I*", "face": "Al₃Sc(111)", "about": "Part of a network of reactions for the thermal atomic layer deposition of Al3Sc on itself. The slab was cut from the crystal at rev-vdW-DF2's lattice (a = 4.094 Å), and is 7.3 Å thick, with its lowest 50% of atoms held and Al and Sc outermost. In rev-vdW-DF2 it had the lowest surface energy of 9 endings of 5 low-index faces that aren't polar, each in its smallest cell, at chemical potentials midway between those of the film's equilibria with its two neighbouring solids. In rev-vdW-DF2's tests of this slab with Cl, CO and an adatom, a finer k-mesh than the energies' moved an energy of adsorption by up to 0.03 eV (2.3%), a wider cell (where the site was the same) by 0.04 eV (2.8%), and more held layers by 0.11 eV (7.6%), where the percentages are of those energies' mean size.", "method": "Plane-wave PAW DFT in our DFT code. rev-vdW-DF2 made the structures and vibrations, from starts that learned potentials proposed, and r²SCAN+rVV10, optB88-vdW and RPBE are single points on those structures. optB88-vdW is close kin to rev-vdW-DF2, so their agreement shows little, and RPBE has no dispersion, so it binds large fragments too weakly. A star marks what is adsorbed. Each fragment is alone in its cell on a clean face, where a film that grows is crowded and rough. Energies are electronic, with no zero-point energy unless they say so. The slab is Al48Sc16, with its lowest 32 atoms held, in a cell of 1.16 nm² by 25 Å, with a dipole correction. Its k-mesh is 2×2 shifted for structures and 3×3 shifted for energies, which are extrapolated from a Gaussian smearing of 0.2 eV. Each energy had a search for lower electronic states. rev-vdW-DF2's also tested for a magnet, and the other methods have spin only where it found one. Wavenumbers are with the slab held still, so by the reduced mass the stretch of a bond to one of its atoms is too low, by up to about half where that atom is much the lighter. Reactants and products are each at their lowest found, and apart, from runs that aren't among those timed here. Free molecules and solids were relaxed in rev-vdW-DF2 too, in cells and meshes of their own, and each method has one cutoff for them and the slab. Atoms count as bonded within 1.22 times the sum of their covalent radii plus 0.1 Å, and hollows of different stacking aren't told apart.", "search": "The learned potential PET-MAD began 18 scans and 40 guesses with the bonds half made, and refined the lowest, which it also tried at 24 other places. Another learned potential climbed from 32 copies of the lowest tops. DFT tried 4 of the lowest paths, and a lower one may exist. Moves between sites and conformers are taken to be faster than the step. One calculator jumped between all these structures, which is the likely cause of any warning on its trajectory's energy.", "known_errors": ["Against 15 barriers of small molecules on Ru, Rh, Ir and NiAl, derived from measurements (three are those of functionals that match molecular beams, one of them RPBE), the mean absolute error was 0.41 eV (46% of the mean size) in rev-vdW-DF2, 0.50 (55%) in r²SCAN+rVV10, 0.35 (39%) in optB88-vdW and 0.16 (18%) in RPBE. On average rev-vdW-DF2 put the 7 from the gas 0.56 eV (77%) too low, the 5 splittings on the surface 0.29 eV (31%) too low and the 3 recombinations 0.28 eV (22%) too high. In rev-vdW-DF2, 29 differences between them of over 0.2 eV (0.87 on average) were 58% off, and 86% had the right sign. So rev-vdW-DF2 missed our pass mark (0.2 eV and 25%, with differences under 50% off and 85% right in sign). RPBE met it. Trends between faces are barely tested. No measured case had a halogen, a precursor or a large ligand, or was on Mo or a silicide.", "In all 26 whole reactions that were checked against tabulated enthalpies (of metal halides, carbonyls and RuO₄), all four methods put the way from the gaseous precursor to the film too far uphill, by a mean 1.6 to 1.9 eV a molecule (47% to 57% of the mean size). Their spread doesn't show this error, and how it's shared among the steps is unknown.", "A random 162 steps were searched again on PET-MAD alone, about three times as hard and from another seed. In rev-vdW-DF2 its top was over 0.1 eV lower (about 14% of a typical barrier) in 24, and that much higher in 11. Only 10 of the lower ones were converged saddles that lead to the products, and those were at most 0.5 eV lower.", "As a test of the program alone, VASP made r²SCAN+rVV10 single points on the same structures for 1099 steps of smaller fragments without spin. Its barriers differed from our DFT code's by a mean 0.004 eV (0.6% of their mean size), and by at most 0.03."], "outcome": "The top is a saddle that was converged on DFT's forces, with a negative curvature along its mode. DFT relaxations from its two sides gave the structures before and after it. Those could stop at 0.05 eV/Å, so either may be a shelf and no true minimum.", "top_above_the_reactants_eV": {"rev-vdW-DF2": 0.04, "r²SCAN+rVV10": 0.05, "optB88-vdW": 0.05, "RPBE": 0.06, "range": "0.02 eV, of values near zero (0.01 eV without RPBE)"}, "top_above_the_free_molecule_eV": {"rev-vdW-DF2": -2.18, "r²SCAN+rVV10": -2.21, "optB88-vdW": -2.18, "RPBE": -1.06, "range": "1.15 eV, 60% of their mean size (0.03 eV without RPBE)", "signs": "agree"}, "reaction_energy_eV": {"rev-vdW-DF2": -0.15, "r²SCAN+rVV10": -0.2, "optB88-vdW": -0.14, "RPBE": -0.22, "range": "0.08 eV, 45% of their mean size (0.06 eV without RPBE)", "signs": "agree"}, "rates": {"about": "By transition-state theory, at kT/h over the highest in free energy of the top and the two sides, with no tunnelling, diffusion or count of equivalent paths. Where two fragments meet, a constant is per site, and is to be multiplied by both coverages. The adsorbate's atoms vibrate harmonically on a rigid slab, with imaginary modes and those under 50 cm⁻¹ raised to that, which understates the entropy of what is loosely bound.", "°C": [200, 300, 400], "forward": {"rev-vdW-DF2_zero_point_change_to_the_top_eV": -0.01, "rev-vdW-DF2_prefactor_over_the_top_at_300_°C_per_s": "4.2e+12", "log10_rate_constant_per_s": {"rev-vdW-DF2": [12.3, 12.4, 12.4], "r²SCAN+rVV10": [12.1, 12.2, 12.3], "optB88-vdW": [12.2, 12.3, 12.3], "RPBE": [12.1, 12.2, 12.2], "range": [0.2, 0.2, 0.2], "range_without_RPBE": [0.2, 0.2, 0.1]}}, "backward": {"rev-vdW-DF2_zero_point_change_to_the_top_eV": -0.01, "rev-vdW-DF2_prefactor_over_the_top_at_300_°C_per_s": "3.8e+12", "log10_rate_constant_per_s": {"rev-vdW-DF2": [10.6, 10.9, 11.2], "r²SCAN+rVV10": [10.0, 10.4, 10.8], "optB88-vdW": [10.6, 10.9, 11.2], "RPBE": [9.7, 10.2, 10.6], "range": [0.9, 0.7, 0.6], "range_without_RPBE": [0.6, 0.5, 0.4]}}, "from_the_gas": {"about": "Of an ideal gas that is trapped at every collision, and then either leaves or takes this step, on 15 sites a nm².", "collisions_per_site_and_s_at_10_Pa": [4700.0, 4300.0, 3900.0], "log10_chance_per_collision": {"rev-vdW-DF2": [0.0, 0.0, 0.0], "r²SCAN+rVV10": [0.0, 0.0, 0.0], "optB88-vdW": [0.0, 0.0, 0.0], "RPBE": [0.0, 0.0, 0.0], "range": [0.0, 0.0, 0.0], "range_without_RPBE": [0.0, 0.0, 0.0]}}}, "in_rev-vdW-DF2": {"apart": {"Al(CH3)I2*": "Al to 2 Al and 1 Sc; I to 1 Al and 1 Sc; I to 1 Sc", "Al(CH3)I*": "Al to 2 Al and 1 Sc; I to 1 Sc", "I*": "I to 2 Al and 1 Sc"}, "along_the_path": {"before": {"eV_against_the_top_on_the_structures_mesh": -0.05, "parting_Al1–I7_Å": 2.89, "bonded": "Al to 2 Al and 1 Sc; I to 1 Sc; I to 2 Al and 1 Sc"}, "top": {"eV_against_the_top_on_the_structures_mesh": 0.0, "parting_Al1–I7_Å": 3.43, "bonded": "Al to 1 Al and 1 Sc; I to 1 Sc; I to 2 Al and 1 Sc"}, "after": {"eV_against_the_top_on_the_structures_mesh": -0.22, "parting_Al1–I7_Å": 4.61, "bonded": "Al to 2 Al and 1 Sc; I to 1 Sc; I to 2 Al and 1 Sc"}}, "at_the_top": {"bonds_to_the_slab_Å": {"Al1–Al(s)": [2.6], "Al1–Sc(s)": [2.93], "I6–Sc(s)": [3.07], "I7–Sc(s)": [2.95], "I7–Al(s)": [3.04, 3.12]}, "own_bonds_Å": {"Al1–C2": 1.96, "C2–H3": 1.1, "C2–H4": 1.1, "C2–H5": 1.1, "Al1–I6": 2.68}, "bader_charge_e": -1.04, "bader_charges_e": {"Al1": 0.97, "C2": -0.72, "H3": 0.01, "H4": 0.01, "H5": 0.01, "I6": -0.69, "I7": -0.63}, "work_function_eV": {"clean": 4.43, "with_it": 4.45}, "d_band_centre_of_the_bonded_atoms_when_clean_eV": 1.95, "largest_move_of_a_slab_atom_Å": 0.18, "wavenumbers_cm-1": "62i 23 28 32 47 72 81 85 107 112 180 251 616 638 663 1163 1390 1394 2937 3014 3027", "structure_Å": "Al1 0.00 0.00 2.18; C2 0.85 -0.63 3.84; H3 1.29 -1.63 3.70; H4 1.66 0.07 4.12; H5 0.13 -0.67 4.67; I6 -1.53 2.11 2.82; I7 -2.22 -2.61 2.39; Sc(s) -0.79 1.64 -0.12; Al(s) 0.70 -0.92 -0.15; Sc(s) -3.64 -3.37 -0.08; Al(s) -0.68 -3.47 -0.09; Al(s) -2.26 -0.79 -0.15"}}, "notes": ["No barrier was sought between the gas and its adsorbed state."], "run_times": ["a search for a fragment's poses with the learned potential PET-MAD (71 atoms): 455 s on 16 vCPUs (AMD EPYC).", "a search for a step's saddles with the learned potential PET-MAD (71 atoms): 703 s on 16 vCPUs (AMD EPYC).", "rev-vdW-DF2 search for a saddle and its ends in our DFT code, with the learned potential PET-MAD choosing the steps, 2 runs (71 atoms): 285 to 776 s each on 16 vCPUs (AMD EPYC).", "rev-vdW-DF2 relaxation of a slab in our DFT code (64 atoms): 17 s on 16 vCPUs (AMD EPYC).", "rev-vdW-DF2 single point on a slab in our DFT code, with a search for lower electronic states, 3 runs (64 to 71 atoms): 14 to 316 s each on 16 vCPUs (AMD EPYC).", "r²SCAN+rVV10 single point on a slab in our DFT code, with a search for lower electronic states, 2 runs (64 to 71 atoms): 59 to 113 s each on 16 vCPUs (AMD EPYC).", "optB88-vdW single point on a slab in our DFT code, with a search for lower electronic states, 2 runs (64 to 71 atoms): 23 to 41 s each on 16 vCPUs (AMD EPYC, Intel Xeon).", "RPBE single point on a slab in our DFT code, with a search for lower electronic states, 2 runs (64 to 71 atoms): 12 to 33 s each on 16 vCPUs (AMD EPYC).", "searches for saddles and their ends with a learned potential, and not DFT (71 atoms): 17 s on one shared H100.", "rev-vdW-DF2 force constants of an adsorbate by finite differences in our DFT code, 2 runs (71 atoms): 211 to 392 s each on 16 vCPUs (AMD EPYC)."]}